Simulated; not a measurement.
{"series": "The ions of MCp(NH2), in the gas", "what_changes": "the central atom, M", "about": "These values are gathered from the members' own records, and the series may have further members that aren't given here. A pair of members is compared in the methods that have both. The methods disagree on it if two put it in opposite orders, each by more than any stated margin, and it's otherwise too close to tell if one is within that margin. Signs are counted likewise. A percentage is null where the mean size is within the margin. Agreement between methods doesn't show that they're right.", "quantities": [{"quantity": "the vertical ionisation energy, in eV", "methods_and_checks": ["Single points in PySCF, in a triple-zeta basis with diffuse functions (quadruple zeta for CCSD(T)), on ωB97X-D3(BJ) structures, with a shared spin–orbit shift and, unless the value is vertical, zero-point energy. A member may never have been made. The check that follows covers only the members that are marked as within it. On 24 measured vertical ionisation energies of transition metals' compounds (d⁰ and d¹⁰ halides and oxides, metallocenes and two carbonyls), ωB97M-V is off by a mean of 0.22 eV (2.3%), which passes the limit of 5% that was set beforehand, as do its trends."], "members": [{"member": "TiCp(NH2)", "ωB97M-V": 6.09, "PBE0-D3(BJ)": 6.07, "r²SCAN-D4": 6.09, "B2GP-PLYP-D3(BJ)": 6.05, "CCSD(T)": 6.14}, {"member": "ZrCp(NH2)", "ωB97M-V": 5.63, "PBE0-D3(BJ)": 5.76, "r²SCAN-D4": 5.87, "B2GP-PLYP-D3(BJ)": 5.74, "CCSD(T)": 5.83}, {"member": "HfCp(NH2)", "note": "In ωB97M-V, HfCp(NH2) is a mixture of spins (⟨S²⟩ is 0.29, against 0.00 for a pure singlet), and no energy is corrected for that.", "ωB97M-V": 6.29, "PBE0-D3(BJ)": 6.19, "r²SCAN-D4": 6.27, "B2GP-PLYP-D3(BJ)": 6.15, "CCSD(T)": 6.26}, {"member": "CrCp(NH2)", "note": "In the reference determinant of B2GP-PLYP-D3(BJ), CrCp(NH2)⁺ at the neutral's structure is a mixture of spins (⟨S²⟩ is 4.15, against 3.75 for a pure quartet), which makes B2GP-PLYP-D3(BJ) less sure.", "ωB97M-V": 6.97, "PBE0-D3(BJ)": 6.83, "r²SCAN-D4": 6.62, "B2GP-PLYP-D3(BJ)": 6.86, "CCSD(T)": 6.88}, {"member": "MoCp(NH2)", "ωB97M-V": 6.2, "PBE0-D3(BJ)": 6.08, "r²SCAN-D4": 6.07, "B2GP-PLYP-D3(BJ)": 6.19, "CCSD(T)": 6.22}, {"member": "MnCp(NH2)", "note": "In the reference determinant of CCSD(T), MnCp(NH2)⁺ at the neutral's structure is a mixture of spins (⟨S²⟩ is 6.70, against 6.00 for a pure quintet), which makes CCSD(T) and B2GP-PLYP-D3(BJ) less sure.", "ωB97M-V": 7.47, "PBE0-D3(BJ)": 7.16, "r²SCAN-D4": 6.89, "B2GP-PLYP-D3(BJ)": 7.54, "CCSD(T)": 7.47}, {"member": "FeCp(NH2)", "note": "In ωB97M-V, FeCp(NH2)⁺ at the neutral's structure is a mixture of spins (⟨S²⟩ is 4.18, against 3.75 for a pure quartet), and no energy is corrected for that.", "ωB97M-V": 7.66, "PBE0-D3(BJ)": 7.37, "r²SCAN-D4": 7.07, "B2GP-PLYP-D3(BJ)": 7.75, "CCSD(T)": 7.59}, {"member": "PdCp(NH2)", "note": "In the reference determinant of CCSD(T), PdCp(NH2)⁺ at the neutral's structure is a mixture of spins (⟨S²⟩ is 1.12, against 0.75 for a pure doublet), which makes CCSD(T) less sure.", "ωB97M-V": 7.58, "PBE0-D3(BJ)": 7.36, "r²SCAN-D4": 7.2, "B2GP-PLYP-D3(BJ)": 7.34, "CCSD(T)": 7.6}], "agreement": {"margin": 0.05, "all methods": {"on_each_member's_sign": {"agree": 8, "disagree": 0}, "on_each_pair's_order": {"agree": 24, "disagree": 2, "too_close_to_tell": 2}}, "PBE0-D3(BJ) against ωB97M-V": {"on_each_member's_sign": {"agree": 8, "disagree": 0}, "on_each_pair's_order": {"agree": 26, "disagree": 0, "too_close_to_tell": 2}, "mean_difference": -0.134, "mean_absolute_difference_as_percent_of_the_mean_size": 2.5, "mean_absolute_difference_in_changes_between_members_as_percent_of_their_mean_size": 18.4}, "r²SCAN-D4 against ωB97M-V": {"on_each_member's_sign": {"agree": 8, "disagree": 0}, "on_each_pair's_order": {"agree": 26, "disagree": 1, "too_close_to_tell": 1}, "mean_difference": -0.226, "mean_absolute_difference_as_percent_of_the_mean_size": 4.2, "mean_absolute_difference_in_changes_between_members_as_percent_of_their_mean_size": 38.3}, "B2GP-PLYP-D3(BJ) against ωB97M-V": {"on_each_member's_sign": {"agree": 8, "disagree": 0}, "on_each_pair's_order": {"agree": 26, "disagree": 1, "too_close_to_tell": 1}, "mean_difference": -0.0337, "mean_absolute_difference_as_percent_of_the_mean_size": 1.5, "mean_absolute_difference_in_changes_between_members_as_percent_of_their_mean_size": 15.9}, "CCSD(T) against ωB97M-V": {"on_each_member's_sign": {"agree": 8, "disagree": 0}, "on_each_pair's_order": {"agree": 26, "disagree": 0, "too_close_to_tell": 2}, "mean_difference": 0.0125, "mean_absolute_difference_as_percent_of_the_mean_size": 0.9, "mean_absolute_difference_in_changes_between_members_as_percent_of_their_mean_size": 10.7}}}, {"quantity": "the adiabatic ionisation energy, in eV", "methods_and_checks": ["Single points in PySCF, in a triple-zeta basis with diffuse functions (quadruple zeta for CCSD(T)), on ωB97X-D3(BJ) structures, with a shared spin–orbit shift and, unless the value is vertical, zero-point energy. A member may never have been made. Each ion has the lowest form that any start reached. Other isomers weren't searched for, and may lie lower. The check that follows covers only the members that are marked as within it. On 23 measured adiabatic ionisation energies of transition metals' compounds (small oxides, carbonyls, Cp compounds and three monofluorides), ωB97M-V is off by a mean of 0.22 eV (2.9%), which passes the limit of 5% that was set beforehand, as do its trends."], "members": [{"member": "TiCp(NH2)", "ωB97M-V": 6.0, "PBE0-D3(BJ)": 5.98, "r²SCAN-D4": 6.0, "B2GP-PLYP-D3(BJ)": 5.98, "CCSD(T)": 6.04}, {"member": "ZrCp(NH2)", "ωB97M-V": 5.61, "PBE0-D3(BJ)": 5.71, "r²SCAN-D4": 5.82, "B2GP-PLYP-D3(BJ)": 5.72, "CCSD(T)": 5.8}, {"member": "HfCp(NH2)", "note": "In ωB97M-V, HfCp(NH2) is a mixture of spins (⟨S²⟩ is 0.29, against 0.00 for a pure singlet), and no energy is corrected for that.", "ωB97M-V": 6.01, "PBE0-D3(BJ)": 5.84, "r²SCAN-D4": 5.84, "B2GP-PLYP-D3(BJ)": 5.89, "CCSD(T)": 6.02}, {"member": "CrCp(NH2)", "ωB97M-V": 6.62, "PBE0-D3(BJ)": 6.52, "r²SCAN-D4": 6.37, "B2GP-PLYP-D3(BJ)": 6.47, "CCSD(T)": 6.53}, {"member": "MoCp(NH2)", "ωB97M-V": 6.0, "PBE0-D3(BJ)": 5.91, "r²SCAN-D4": 5.91, "B2GP-PLYP-D3(BJ)": 6.02, "CCSD(T)": 6.05}, {"member": "MnCp(NH2)", "note": "In the reference determinant of CCSD(T), MnCp(NH2)⁺ is a mixture of spins (⟨S²⟩ is 6.53, against 6.00 for a pure quintet), which makes CCSD(T) and B2GP-PLYP-D3(BJ) less sure.", "ωB97M-V": 7.3, "PBE0-D3(BJ)": 7.04, "r²SCAN-D4": 6.75, "B2GP-PLYP-D3(BJ)": 7.4, "CCSD(T)": 7.26}, {"member": "FeCp(NH2)", "note": "In the reference determinant of CCSD(T), FeCp(NH2)⁺ is a mixture of spins (⟨S²⟩ is 4.31, against 3.75 for a pure quartet), which makes CCSD(T) and B2GP-PLYP-D3(BJ) less sure. FeCp(NH2)⁺ keeps 1 imaginary mode, of up to 106i cm⁻¹, which pushing the atoms that way didn't remove.", "ωB97M-V": 7.5, "PBE0-D3(BJ)": 7.25, "r²SCAN-D4": 6.89, "B2GP-PLYP-D3(BJ)": 7.6, "CCSD(T)": 7.37}, {"member": "PdCp(NH2)", "note": "In the reference determinant of CCSD(T), PdCp(NH2)⁺ is a mixture of spins (⟨S²⟩ is 0.94, against 0.75 for a pure doublet), which makes CCSD(T) and B2GP-PLYP-D3(BJ) less sure.", "ωB97M-V": 7.14, "PBE0-D3(BJ)": 6.99, "r²SCAN-D4": 6.93, "B2GP-PLYP-D3(BJ)": 7.23, "CCSD(T)": 7.2}], "agreement": {"margin": 0.05, "all methods": {"on_each_member's_sign": {"agree": 8, "disagree": 0}, "on_each_pair's_order": {"agree": 22, "disagree": 1, "too_close_to_tell": 5}}, "PBE0-D3(BJ) against ωB97M-V": {"on_each_member's_sign": {"agree": 8, "disagree": 0}, "on_each_pair's_order": {"agree": 24, "disagree": 0, "too_close_to_tell": 4}, "mean_difference": -0.117, "mean_absolute_difference_as_percent_of_the_mean_size": 2.2, "mean_absolute_difference_in_changes_between_members_as_percent_of_their_mean_size": 16.7}, "r²SCAN-D4 against ωB97M-V": {"on_each_member's_sign": {"agree": 8, "disagree": 0}, "on_each_pair's_order": {"agree": 22, "disagree": 1, "too_close_to_tell": 5}, "mean_difference": -0.209, "mean_absolute_difference_as_percent_of_the_mean_size": 4.0, "mean_absolute_difference_in_changes_between_members_as_percent_of_their_mean_size": 37.9}, "B2GP-PLYP-D3(BJ) against ωB97M-V": {"on_each_member's_sign": {"agree": 8, "disagree": 0}, "on_each_pair's_order": {"agree": 25, "disagree": 0, "too_close_to_tell": 3}, "mean_difference": 0.0162, "mean_absolute_difference_as_percent_of_the_mean_size": 1.4, "mean_absolute_difference_in_changes_between_members_as_percent_of_their_mean_size": 14.1}, "CCSD(T) against ωB97M-V": {"on_each_member's_sign": {"agree": 8, "disagree": 0}, "on_each_pair's_order": {"agree": 25, "disagree": 0, "too_close_to_tell": 3}, "mean_difference": 0.0112, "mean_absolute_difference_as_percent_of_the_mean_size": 1.2, "mean_absolute_difference_in_changes_between_members_as_percent_of_their_mean_size": 13.8}}}, {"quantity": "the adiabatic electron affinity, in eV", "methods_and_checks": ["Single points in PySCF, in a triple-zeta basis with diffuse functions (quadruple zeta for CCSD(T)), on ωB97X-D3(BJ) structures, with a shared spin–orbit shift and, unless the value is vertical, zero-point energy. A member may never have been made. Each ion has the lowest form that any start reached. Other isomers weren't searched for, and may lie lower. The check that follows covers only the members that are marked as within it. On 36 measured adiabatic electron affinities of transition metals' compounds (mostly oxides and carbonyls, with only two halides), ωB97M-V is off by a mean of 0.20 eV (9.8%), which passes the limit of 12% that was set beforehand, as do its trends."], "members": [{"member": "TiCp(NH2)", "note": "In ωB97M-V the anion lies above the neutral and a free electron, so it's at best metastable. The methods disagree on the spin of TiCp(NH2)⁻: the quartet is lower in PBE0-D3(BJ) and r²SCAN-D4, by up to 0.16 eV. The relaxed TiCp(NH2)⁻ is taken as the doublet in every method. TiCp(NH2)⁻ holds its electron so weakly that more diffuse functions might bind it markedly more. Its own record has more doubts.", "ωB97M-V": 0.0, "PBE0-D3(BJ)": 0.0, "r²SCAN-D4": 0.05, "B2GP-PLYP-D3(BJ)": -0.11, "CCSD(T)": 0.02}, {"member": "ZrCp(NH2)", "note": "The methods disagree on the spin of ZrCp(NH2)⁻: the quartet is lower in PBE0-D3(BJ) and r²SCAN-D4, by up to 0.07 eV. The relaxed ZrCp(NH2)⁻ is taken as the doublet in every method. In the reference determinant of CCSD(T), ZrCp(NH2)⁻ is a mixture of spins (⟨S²⟩ is 0.99, against 0.75 for a pure doublet), which makes CCSD(T) and B2GP-PLYP-D3(BJ) less sure.", "ωB97M-V": 0.39, "PBE0-D3(BJ)": 0.28, "r²SCAN-D4": 0.35, "B2GP-PLYP-D3(BJ)": 0.22, "CCSD(T)": 0.5}, {"member": "HfCp(NH2)", "note": "In ωB97M-V, HfCp(NH2) is a mixture of spins (⟨S²⟩ is 0.29, against 0.00 for a pure singlet), and no energy is corrected for that. In the reference determinant of B2GP-PLYP-D3(BJ), HfCp(NH2)⁻ is a mixture of spins (⟨S²⟩ is 1.03, against 0.75 for a pure doublet), which makes B2GP-PLYP-D3(BJ) less sure.", "ωB97M-V": 0.21, "PBE0-D3(BJ)": 0.3, "r²SCAN-D4": 0.35, "B2GP-PLYP-D3(BJ)": 0.27, "CCSD(T)": 0.42}, {"member": "CrCp(NH2)", "ωB97M-V": 0.26, "PBE0-D3(BJ)": 0.3, "r²SCAN-D4": 0.32, "B2GP-PLYP-D3(BJ)": 0.32, "CCSD(T)": 0.23}, {"member": "MoCp(NH2)", "note": "In the reference determinant of CCSD(T), MoCp(NH2)⁻ is a mixture of spins (⟨S²⟩ is 0.99, against 0.75 for a pure doublet), which makes CCSD(T) and B2GP-PLYP-D3(BJ) less sure. In B2GP-PLYP-D3(BJ), MoCp(NH2)⁻ slid away from the electronic state that it started in.", "ωB97M-V": 0.37, "PBE0-D3(BJ)": 0.26, "r²SCAN-D4": 0.34, "B2GP-PLYP-D3(BJ)": 0.12, "CCSD(T)": 0.54}, {"member": "MnCp(NH2)", "note": "In the reference determinant of CCSD(T), MnCp(NH2)⁻ is a mixture of spins (⟨S²⟩ is 6.74, against 6.00 for a pure quintet), which makes CCSD(T) and B2GP-PLYP-D3(BJ) less sure.", "ωB97M-V": 0.25, "PBE0-D3(BJ)": 0.13, "r²SCAN-D4": 0.19, "B2GP-PLYP-D3(BJ)": 0.04, "CCSD(T)": 0.14}, {"member": "FeCp(NH2)", "note": "In the reference determinant of CCSD(T), FeCp(NH2)⁻ is a mixture of spins (⟨S²⟩ is 4.25, against 3.75 for a pure quartet), which makes CCSD(T) and B2GP-PLYP-D3(BJ) less sure. In B2GP-PLYP-D3(BJ), FeCp(NH2)⁻ slid away from the electronic state that it started in.", "ωB97M-V": 0.57, "PBE0-D3(BJ)": 0.41, "r²SCAN-D4": 0.6, "B2GP-PLYP-D3(BJ)": -0.01, "CCSD(T)": 0.5}, {"member": "PdCp(NH2)", "note": "PdCp(NH2)⁻ has 1 stretched or broken Pd–C bond (3.04 Å). So this value isn't comparable with an intact ion's.", "ωB97M-V": 1.65, "PBE0-D3(BJ)": 1.57, "r²SCAN-D4": 1.53, "B2GP-PLYP-D3(BJ)": 1.43, "CCSD(T)": 1.49}], "agreement": {"margin": 0.05, "all methods": {"on_each_member's_sign": {"agree": 5, "disagree": 0, "too_close_to_tell": 3}, "on_each_pair's_order": {"agree": 15, "disagree": 7, "too_close_to_tell": 6}}, "PBE0-D3(BJ) against ωB97M-V": {"on_each_member's_sign": {"agree": 7, "disagree": 0, "too_close_to_tell": 1}, "on_each_pair's_order": {"agree": 20, "disagree": 0, "too_close_to_tell": 8}, "mean_difference": -0.0562, "mean_absolute_difference_as_percent_of_the_mean_size": 19.2, "mean_absolute_difference_in_changes_between_members_as_percent_of_their_mean_size": 21.0}, "r²SCAN-D4 against ωB97M-V": {"on_each_member's_sign": {"agree": 7, "disagree": 0, "too_close_to_tell": 1}, "on_each_pair's_order": {"agree": 20, "disagree": 0, "too_close_to_tell": 8}, "mean_difference": 0.00375, "mean_absolute_difference_as_percent_of_the_mean_size": 14.3, "mean_absolute_difference_in_changes_between_members_as_percent_of_their_mean_size": 19.8}, "B2GP-PLYP-D3(BJ) against ωB97M-V": {"on_each_member's_sign": {"agree": 5, "disagree": 0, "too_close_to_tell": 3}, "on_each_pair's_order": {"agree": 15, "disagree": 7, "too_close_to_tell": 6}, "mean_difference": -0.177, "mean_absolute_difference_as_percent_of_the_mean_size": 44.9, "mean_absolute_difference_in_changes_between_members_as_percent_of_their_mean_size": 46.1}, "CCSD(T) against ωB97M-V": {"on_each_member's_sign": {"agree": 7, "disagree": 0, "too_close_to_tell": 1}, "on_each_pair's_order": {"agree": 22, "disagree": 0, "too_close_to_tell": 6}, "mean_difference": 0.0175, "mean_absolute_difference_as_percent_of_the_mean_size": 23.8, "mean_absolute_difference_in_changes_between_members_as_percent_of_their_mean_size": 33.0}}}, {"quantity": "the peak of the total cross section for ionisation by electrons, in Å²", "methods_and_checks": ["The binary-encounter-Bethe (BEB) model, on PySCF's Hartree–Fock orbitals with its threshold moved to DFT's ionisation energy, or on G₀W₀'s levels from ωB97X-D3(BJ). Both have core potentials beyond Ne. On 1 measured peak cross section of a transition metal's compound, BEB on Hartree–Fock's levels is off by 0.30 Å² (2.0%), but that is too few to judge."], "members": [{"member": "TiCp(NH2)", "BEB on Hartree–Fock's levels": 17.5, "BEB on G₀W₀'s levels": 19.8}, {"member": "ZrCp(NH2)", "BEB on Hartree–Fock's levels": 19.1, "BEB on G₀W₀'s levels": 21.9}, {"member": "HfCp(NH2)", "note": "In ωB97M-V, HfCp(NH2) is a mixture of spins (⟨S²⟩ is 0.29, against 0.00 for a pure singlet), and no energy is corrected for that.", "BEB on Hartree–Fock's levels": 19.2, "BEB on G₀W₀'s levels": 21.5}, {"member": "CrCp(NH2)", "BEB on Hartree–Fock's levels": 16.7, "BEB on G₀W₀'s levels": 19.4}, {"member": "MoCp(NH2)", "BEB on Hartree–Fock's levels": 19.4, "BEB on G₀W₀'s levels": 22.9}, {"member": "MnCp(NH2)", "BEB on Hartree–Fock's levels": 16.6, "BEB on G₀W₀'s levels": 18.9}, {"member": "FeCp(NH2)", "BEB on Hartree–Fock's levels": 16.4, "BEB on G₀W₀'s levels": 18.7}, {"member": "PdCp(NH2)", "BEB on Hartree–Fock's levels": 18.6, "BEB on G₀W₀'s levels": 22.3}], "agreement": {"BEB on G₀W₀'s levels against BEB on Hartree–Fock's levels": {"on_each_member's_sign": {"agree": 8, "disagree": 0}, "on_each_pair's_order": {"agree": 25, "disagree": 3}, "mean_difference": 2.74, "mean_absolute_difference_as_percent_of_the_mean_size": 15.3, "mean_absolute_difference_in_changes_between_members_as_percent_of_their_mean_size": 41.8}}}, {"quantity": "the mean static electronic polarisability, in Å³", "methods_and_checks": ["ωB97M-V without its VV10 term, in PySCF, with all electrons in x2c-TZVPPall and diffuse functions. The polarisability is the electronic part alone, from the dipole in small static fields. The check that follows covers only the members that are marked as within it. On 16 measured polarisabilities (of hydrides, halides, three metallocenes and OsO4), ωB97M-V is off by a mean of 0.31 Å³ (3.6%), which passes the limit of 6% that was set beforehand, as do its trends."], "members": [{"member": "TiCp(NH2)", "ωB97M-V": 15.2}, {"member": "ZrCp(NH2)", "ωB97M-V": 19.2}, {"member": "HfCp(NH2)", "note": "In ωB97M-V, HfCp(NH2) is a mixture of spins (⟨S²⟩ is 0.29, against 0.00 for a pure singlet), and no energy is corrected for that.", "ωB97M-V": 18.3}, {"member": "CrCp(NH2)", "ωB97M-V": 14.0}, {"member": "MoCp(NH2)", "ωB97M-V": 15.4}, {"member": "MnCp(NH2)", "ωB97M-V": 13.5}, {"member": "FeCp(NH2)", "ωB97M-V": 13.4}, {"member": "PdCp(NH2)", "ωB97M-V": 15.7}]}]}